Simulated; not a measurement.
{"formula": "C19H19FeN", "space_group": "P2_1", "property": "Bader charges", "method": {"name": "r²SCAN+rVV10, with Bader's analysis of the density", "program": "our DFT code", "known_error": "In our tests on over 100 crystals, our DFT code's and VASP's mean charges of an element differed by 0.01 e in the median, and by about 0.3 e at most, in perchlorates, where our DFT code's match a calculation with all the electrons."}, "notes": ["Sites are numbered by element in the order of the structure's list, and are given only where an element's atoms differ by 0.05 e or more.", "A Bader charge is not an oxidation state: in a salt it's usually smaller, and in an alloy it also counts how the atoms share the space.", "Our own script averages the atoms' charges, and gives any maximum of the density on a bond between two like atoms of a non-metal or metalloid to those atoms.", "The remaining notes are on the crystal's structure and ground state.", "In a crystal of molecules, the gap in r²SCAN+rVV10 was typically 35 to 45% narrower than by G₀W₀ in our tests."], "values": {"mean_charges_e": {"N": -1.24, "H": 0.06, "Fe": 0.84, "C": -0.04}, "charges_of_unlike_sites_e": {"H1": 0.07, "H2": 0.05, "H3": 0.0, "H4": 0.07, "H5": 0.09, "H6": 0.07, "H7": 0.0, "H8": 0.02, "H9": 0.06, "H10": 0.03, "H11": 0.08, "H12": 0.09, "H13": 0.09, "H14": 0.04, "H15": 0.0, "H16": 0.07, "H17": 0.03, "H18": 0.11, "H19": 0.08, "C1": -0.15, "C2": -0.05, "C3": 0.39, "C4": -0.05, "C5": 0.76, "C6": -0.03, "C7": -0.15, "C8": -0.17, "C9": -0.12, "C10": -0.01, "C11": -0.15, "C12": -0.06, "C13": -0.15, "C14": -0.05, "C15": -0.15, "C16": -0.17, "C17": -0.04, "C18": -0.16, "C19": -0.15}, "mean_basin_volumes_Å3": {"N": 16.3, "H": 6.7, "Fe": 10.2, "C": 10.5}}, "structure": {"cell": {"a": 5.751, "b": 7.304, "c": 17.127, "beta": 92.87}, "sites": [["N", "2a", 0.0747, 0.0025, 0.2038], ["H", "2a", -0.0086, 0.4395, 0.543], ["H", "2a", 0.0054, 0.8094, 0.8842], ["H", "2a", 0.0915, 0.2778, 0.853], ["H", "2a", 0.129, 0.254, 0.9839], ["H", "2a", 0.1498, 0.2645, 0.3396], ["H", "2a", 0.1081, 1.0116, 0.5849], ["H", "2a", 0.1726, 0.6618, 0.2541], ["H", "2a", 0.2483, 0.5718, 0.1627], ["H", "2a", 0.2463, 0.6792, 0.4619], ["H", "2a", 0.2836, 0.4788, 0.8027], ["H", "2a", 0.2715, 0.2985, 0.6588], ["H", "2a", 0.3046, 0.9513, 0.3493], ["H", "2a", 0.3215, 0.1861, 0.4723], ["H", "2a", 0.38, 0.97, 0.8668], ["H", "2a", 0.4174, 0.7502, 0.2072], ["H", "2a", 0.387, 0.5808, 0.0162], ["H", "2a", 0.4726, 0.0298, 0.1153], ["H", "2a", 0.4378, 0.2446, 0.2377], ["H", "2a", 0.4561, 0.5022, 0.352], ["Fe", "2a", 0.3052, 0.6703, 0.6255], ["C", "2a", 0.0311, 0.7973, 0.6733], ["C", "2a", 0.034, 0.8252, 0.0091], ["C", "2a", 0.0836, 0.8379, 0.1555], ["C", "2a", 0.1104, 0.8565, 0.9345], ["C", "2a", 0.129, 0.5541, 0.7802], ["C", "2a", 0.1655, 0.8832, 0.0751], ["C", "2a", 0.1675, 0.9269, 0.6335], ["C", "2a", 0.1739, 0.4699, 0.5538], ["C", "2a", 0.18, 0.7107, 0.7319], ["C", "2a", 0.2408, 0.6967, 0.1975], ["C", "2a", 0.308, 0.5964, 0.5109], ["C", "2a", 0.3204, 0.9461, 0.925], ["C", "2a", 0.3228, 0.3943, 0.6147], ["C", "2a", 0.3729, 0.9774, 0.0648], ["C", "2a", 0.3997, 0.9219, 0.6671], ["C", "2a", 0.4095, 0.7878, 0.7275], ["C", "2a", 0.4512, 0.0077, 0.9904], ["C", "2a", 0.4518, 0.9742, 0.3901], ["C", "2a", 0.4611, 0.0991, 0.4544]], "relaxed_in": "r²SCAN+rVV10", "starting_structure": "a measured one from the Crystallography Open Database"}, "ground_state": {"method": "r²SCAN+rVV10", "program": "our DFT code", "energy_above_hull_meV_per_atom": 175, "magnetic_order": "none"}, "notes_on_the_results": {"notes": ["The remaining notes are on the crystal's structure and ground state.", "Its volume ends 7% smaller than in the measured structure from which it began. The calculation leaves out thermal and zero-point expansion."]}, "run_times": {"this_property": ["Our DFT code, r²SCAN+rVV10 single point with Bader charges (80 atoms, 60 k-points): 2.1 min on 16 vCPUs (Intel Xeon)."]}}